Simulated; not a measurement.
{"formula": "ScRhZnGa", "space_group": "F-43m", "property": "plasma frequency and Fermi velocity", "method": {"name": "r²SCAN", "program": "The DFT code and BoltzTraP2 26.3.1", "known_error": "In our tests on 28 metals, its plasma frequencies missed the measured ones by 13% in the median and were mostly too high, most of all in the magnets Fe and FeSn, at 1.7 and 2.6 times the measured."}, "notes": ["BoltzTraP2 interpolated the bands from 120 irreducible k-points. The sums over the Fermi surface are at 300 K, without spin–orbit coupling. The plasma frequency is Drude's, unscreened. All electrons are taken to have one mean free path λ, which isn't calculated. Correlations that make electrons heavier are left out."], "structure": {"cell": {"a": 6.233}, "sites": [["Sc", "4a", 0, 0, 0], ["Rh", "4b", 0.5, 0.5, 0.5], ["Zn", "4c", 0.25, 0.25, 0.25], ["Ga", "4d", 0.75, 0.75, 0.75]], "relaxed_in": "r²SCAN", "starting_structure": "a calculated one from the Alexandria database"}, "values": {"plasma_frequency_eV": 5.06, "rms_fermi_velocity_1e5_m_per_s": 6.7, "resistivity_times_mean_free_path_1e-16_ohm_m2": 12.9}, "ground_state": {"method": "r²SCAN", "program": "dft", "energy_above_hull_meV_per_atom": 104, "magnetic_order": "none"}, "notes_on_the_results": {"notes": ["On their own k-mesh, these sums have 0.33 states per eV and atom at the Fermi level."]}, "run_times": {"this_property": ["r²SCAN single point with band energies, 3 runs (4 atoms, 9×9×9 k-mesh): from 5 s (bands at 120 k-points) to 10 s (bands at 320 k-points) on 4 vCPUs (AMD EPYC), summing to 22 s.", "BoltzTraP2, band interpolation and Boltzmann transport, 2 runs (4 atoms, 3 bands): 6 s (56 irreducible k-points) and 7 s (120 irreducible k-points) on 4 vCPUs (AMD EPYC).", "Together these used 2.3 vCPU-minutes."]}}